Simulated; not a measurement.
{"formula": "CdZn7Se8", "space_group": "F-43m", "property": "phonon-limited carrier mobility", "of": {"carriers": "electrons"}, "method": {"name": "Iterated Boltzmann equation with all phonons and electron–phonon matrix elements in PBEsol at the structure given, dipoles and quadrupoles included, on bands that our own script fitted to HSE06's, without spin–orbit coupling", "program": "ABINIT 10.8.3, and our DFT code for HSE06's bands", "known_error": "It leaves out defects, dopants and two-phonon scattering, and in our tests on ten mobilities it gave 0.7 to 3.2 times the measured value, and typically 1.7 times."}, "notes": ["The mobility is the ordered model's. Order can split the bands' edges, and scattering by disorder is left out, so the disordered alloy's may be several times lower.", "The permittivities are PBEsol's, with its gap widened by 1.21 eV, as much as HSE06 widens it between PBEsol's edges. 1/ε∞ − 1/ε₀, together with the polar phonons' energy, sets how strongly those of long wavelength scatter. The polar phonons that scatter most may lie below the highest. At shorter wavelengths the scattering keeps more of PBEsol's own screening.", "The remaining notes are on the crystal's structure and ground state.", "The gap in r²SCAN is typically 20 to 30% too narrow, by our tests."], "caution": "Some of these results are doubtful; see the notes after them.", "structure": {"cell": {"a": 11.452}, "sites": [["Cd", "4a", 0, 0, 0], ["Zn", "4b", 0.5, 0.5, 0.5], ["Zn", "24g", 0.0007, 0.25, 0.25], ["Se", "16e", 0.3749, 0.3749, 0.3749], ["Se", "16e", 0.8692, 0.8692, 0.8692]], "relaxed_in": "r²SCAN", "starting_structure": "an ordered model of a disordered alloy, made by putting other elements into a structure from the Materials Project or the Crystallography Open Database and relaxing it with the learned potential PET-OMat"}, "values": {"drift_mobility_300K_cm2_per_V_s": 760, "weighted_mobility_300K_cm2_per_V_s": 36, "diffusion_coefficient_300K_cm2_per_s": 20, "momentum_relaxation_time_300K_fs": 60, "acoustic_branches_share_of_resistance_to_nearest_5_percent": 0, "conductivity_mass_300K_in_electron_masses": 0.14, "density_of_states_mass_of_all_valleys_300K_in_electron_masses": 0.13, "effective_density_of_states_300K_1e19_per_cm3": 0.12, "modelled_seebeck_coefficient_at_1e18_per_cm3_300K_microvolt_per_K": -210, "modelled_highest_power_factor_300K_microwatt_per_cm_K2": 5.3, "electronic_permittivity": 6.2, "static_permittivity": 9.4, "highest_phonon_energy_meV": 30}, "ground_state": {"method": "r²SCAN", "program": "our DFT code", "energy_above_hull_meV_per_atom": 12, "magnetic_order": "none"}, "notes_on_the_results": {"notes": ["The electrons lie in one valley at Γ.", "The Seebeck coefficient and the power factor are from a model with these carriers alone, in which the conductivity is a power of the energy, fitted to the Boltzmann equation's solution. The power factor is the highest within the doping that the model covers, at about 2 × 10¹⁸ per cm³. The model leaves out scattering by dopants, screening by their carriers, and phonon drag. In our tests on 19 samples of seven crystals, within the doping that it covers, the model gave 0.3 to 1.4 times the measured Seebeck coefficients, and typically 0.8 times. It gave 1.2 to 6 times four measured power factors.", "With PBEsol's own bands (conductivity mass 0.094 mₑ) and electronic permittivity (7.6), the mobility would be about 2.4 times as high. With a third as many wavevectors for the carriers, the mobility is 3% higher.", "PBEsol's direct gap at the edge is only 1.00 eV, so it mixes the valence and conduction states too much, which tends to make the mobility too high."]}, "run_times": {"this_property": ["ABINIT, PBEsol search for band valleys with its ground state (16 atoms): 40 min on 32 vCPUs (AMD EPYC).", "ABINIT, PBEsol DFPT electron–phonon coupling with its ground state and iterative Boltzmann mobilities (16 atoms, 2×2×2 q-mesh, k-meshes up to 68×68×68 near the band edge): 10 h on 60 vCPUs (Intel Xeon)."]}}